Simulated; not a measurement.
{"formula": "Dy2CuGe4O12", "space_group": "P-1", "property": "magnetic ground state among collinear orders", "method": {"name": "r²SCAN", "program": "our DFT code", "known_error": "On insulators without a U in our tests, it told rightly whether a magnet has a net moment or is an antiferromagnet in 124 of 135, missed measured ordered moments by 0.4 μB on average, and gave an order to 9 of 22 that really have none. Its competing phases and elements may have used one too. Put on one zero, their energies agreed within 0.13 meV per atom in nine of ten, but about one magnetic run in fifty ended in another state."}, "notes": ["The moments are spins alone, and a site's is that within a sphere whose radius is about 0.4 of its atom's shortest bond.", "A label such as O3 counts that element's sites, in the structure's order.", "Dy is calculated as trivalent, with its 4f electrons held in the core, so their moment and levels are left out. Its PAW file is pslibrary's, regenerated with an added f projector that was set by agreement with VASP."], "caution": "Some of these results are doubtful; see the notes after them.", "structure": {"cell": {"a": 4.921, "b": 7.199, "c": 7.908, "alpha": 66.46, "beta": 87.18, "gamma": 77.35}, "sites": [["Dy", "2i", 0.0476, 0.7686, 0.4532], ["Cu", "1a", 0, 0, 0], ["Ge", "2i", 0.4203, 0.3826, 0.7951], ["Ge", "2i", 0.461, 0.1665, 0.2229], ["O", "2i", 0.218, 0.4222, 0.6062], ["O", "2i", 0.228, 0.0651, 0.3885], ["O", "2i", 0.2476, 0.0076, 0.7977], ["O", "2i", 0.2525, 0.7736, 0.1918], ["O", "2i", 0.2664, 0.3046, 0.0103], ["O", "2i", 0.4134, 0.6556, 0.7137]], "relaxed_in": "r²SCAN", "starting_structure": "a measured one from the Crystallography Open Database"}, "values": {"magnetic_order_without_4f_moments": "ferromagnetic", "kind_of_order_is_decided_in_this_method": false, "net_moment_without_4f_moments_μB_per_formula_unit": 1.0, "magnetisation_without_4f_moments_T": 0.047, "site_moments_without_4f_moments_μB": {"Cu": 0.71, "O3": 0.06, "O4": 0.06}, "list_of_orders": [{"order": "spins opposed in none of the Cu–Cu pairs at 4.92 Å, all at 7.20 Å and all at 7.91 Å", "energy_meV_per_magnetic_atom": -0.3}, {"order": "spins opposed in all of the Cu–Cu pairs at 4.92 Å, none at 7.20 Å and none at 7.91 Å", "energy_meV_per_magnetic_atom": -0.3}, {"order": "spins opposed in none of the Cu–Cu pairs at 4.92 Å, all at 7.20 Å and none at 7.91 Å", "energy_meV_per_magnetic_atom": -0.3}, {"order": "spins opposed in all of the Cu–Cu pairs at 4.92 Å, none at 7.20 Å and all at 7.91 Å", "energy_meV_per_magnetic_atom": -0.2}, {"order": "parallel spins", "energy_meV_per_magnetic_atom": 0}]}, "ground_state": {"method": "r²SCAN", "program": "our DFT code", "energy_above_hull_meV_per_atom": 24}, "notes_on_the_results": {"notes": ["By their coarse meshes of k-points, the list's energies can be several meV off.", "The magnetic order is undecided, since the lowest states are too close to rank with confidence. One of them has opposed spins and no net moment, and the values are for another.", "No state is clearly lower than this one, of those found from nine collinear starts. The list's distances and energies, per Cu, are from rougher runs with fewer k-points, on the structure relaxed from parallel spins. With the full k-points, and relaxed only where that promised a gain, the best other state lies 0.3 meV per Cu lower. That is so slight that parallel spins are shown by convention. The gap depends on the order: in r²SCAN and on the same k-points, another state, with opposed spins and no net moment, has a gap that is 0.08 eV wider. The list leaves out further states, from −0.2 up.", "Without a U, the gap in r²SCAN of a compound with moments on an open d shell can be several times too narrow."]}}